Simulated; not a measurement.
{"formula": "ScInSeS", "space_group": "R3m", "property": "orbital make-up of the electronic states", "method": {"name": "r²SCAN, with Löwdin's projections of the states", "program": "our DFT code", "known_error": "In our tests on 61 crystals, our DFT code and VASP agreed within 0.05 eV on a centre and 1 point on a share nine times in ten, but another choice of orbitals often changes a share by 10 to 60% of itself, and typically moves a centre by 0.1 eV, or by 0.3 for an early metal's d and 0.7 for a metal's p."}, "notes": ["Our DFT code projects the states on free atoms' orbitals, made orthogonal by Löwdin's method, and our own script averages over energy, so counts and shares are approximate.", "A shell's centre is the mean energy of the middle 80% of its filled states, over all its element's atoms, and its marks are the means around their 10% and 90% points. Its count includes its share of the bonds, so a formally empty shell has one too.", "Energies are from the valence-band top, and states are counted down to −17 eV. A shell may have gaps between its marks, so its centre is a mean and needn't be a level. Weight in a distant band can pull a mark far out, and the centre too.", "The shares of the highest filled and the lowest empty state are means over any states that are degenerate with them. Those within 0.3 eV can differ, since a flatter band nearby can outweigh that state.", "The rest of the states lies in shells that aren't named, such as most elements' outer s, or in no orbital, as between the atoms. Most metals' empty p shells aren't projected on, so their neighbours' counts and shares take in part of that weight.", "The d shell of Sc is wide enough to take in part of the neighbours' states, so its weight in the filled states can be too high.", "These states are calculated without spin–orbit coupling, which would split In 5p and Se 4p."], "structure": {"cell": {"a": 3.826, "c": 23.151}, "sites": [["Sc", "3a", 0, 0, 0], ["In", "3a", 0, 0, 0.1696], ["Se", "3a", 0, 0, 0.5954], ["S", "3a", 0, 0, 0.3896]], "relaxed_in": "r²SCAN", "starting_structure": "a calculated one from the Alexandria database"}, "values": {"filled_shells": {"Sc 3d": {"electrons_per_atom": 1.6, "centre_eV": null, "lower_mark_eV": null, "upper_mark_eV": -1.6}, "In 5s": {"electrons_per_atom": 1.7, "centre_eV": -3.75, "lower_mark_eV": -6.2, "upper_mark_eV": -1.3}, "In 5p": {"electrons_per_atom": 1.0, "centre_eV": null, "lower_mark_eV": null, "upper_mark_eV": -2.0}, "Se 4p": {"electrons_per_atom": 4.7, "centre_eV": -3.16, "lower_mark_eV": -5.4, "upper_mark_eV": -1.5}, "S 3p": {"electrons_per_atom": 4.8, "centre_eV": -3.15, "lower_mark_eV": -4.5, "upper_mark_eV": -1.7}}, "shares_within_0.3_eV_of_the_valence_band_top_percent": {"Se 4p": 35, "S 3p": 33, "In 5s": 22, "Sc 3d": 3, "In 5p": 3, "the rest": 3}, "shares_within_0.3_eV_of_the_conduction_band_bottom_percent": {"In 5p": 44, "Sc 3d": 38, "Se 4p": 6, "In 5s": 2, "S 3p": 1, "the rest": 8}, "shares_of_the_highest_filled_state_percent": {"Se 4p": 37, "S 3p": 33, "In 5s": 23, "In 5p": 2, "Sc 3d": 2, "the rest": 2}, "shares_of_the_lowest_empty_state_percent": {"Sc 3d": 52, "In 5p": 34, "Se 4p": 4, "In 5s": 2, "the rest": 8}}, "ground_state": {"method": "r²SCAN", "program": "our DFT code", "energy_above_hull_meV_per_atom": 78, "magnetic_order": "none"}, "notes_on_the_results": {"notes": ["Part of Sc 3d lies far down, among the s bands, which pull its lower mark down to −9.6 eV, and can pull its centre too, which comes out at −3.36 eV, so neither is given as a value.", "Part of In 5p lies far down, among the s bands, which pull its lower mark down to −13.2 eV, and can pull its centre too, which comes out at −5.22 eV, so neither is given as a value.", "The remaining notes are on the crystal's structure and ground state.", "At its size, the gap in r²SCAN is typically 20 to 40% too narrow, by our tests, and can be under half the real one."]}, "run_times": {"this_property": ["Our DFT code, r²SCAN single point with density of states (4 atoms, 9×9×9 k-mesh, 17×17×17 k-mesh for the density of states): 16 s on 16 vCPUs (AMD EPYC)."]}}